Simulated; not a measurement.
{"formula": "RbKGe2Br6", "space_group": "C2/c", "property": "relaxed structure and formation energy", "method": {"name": "r²SCAN+rVV10", "program": "dft"}, "notes": ["The hull is built from a list of measured and predicted phases of these elements, in the same method. Most of those were relaxed by a learned potential and then loosely by DFT, which in a few left the potential's cell as it was.", "A label such as Br1 counts that element's sites, in the structure's order.", "The formation energy is relative to bcc Rb, bcc K, diamond Ge and solid Br₂.", "Our list of phases has no other structure of this formula, so none was compared.", "The gap of a halide in r²SCAN+rVV10 is typically 25 to 35% too narrow, by our tests."], "structure": {"cell": {"a": 10.639, "b": 16.024, "c": 10.105, "beta": 118.76}, "sites": [["Rb", "4e", 0, 0.0804, 0.25], ["K", "4e", 0, 0.7371, 0.25], ["Ge", "8f", 0.1318, 0.3969, 0.1854], ["Br", "8f", 0.1076, 0.091, 0.6315], ["Br", "8f", 0.1533, 0.445, 0.964], ["Br", "8f", 0.1471, 0.2432, 0.1387]], "relaxed_in": "r²SCAN+rVV10", "before_relaxation": {"source": "a calculated one from the Alexandria database", "space_group": "C2/c", "cell": {"a": 11.63, "b": 16.057, "c": 10.366, "beta": 119.1}, "sites": [["Rb", "4e", 0, 0.0828, 0.25], ["K", "4e", 0, 0.7394, 0.25], ["Ge", "8f", 0.1388, 0.394, 0.1904], ["Br", "8f", 0.1162, 0.0888, 0.6379], ["Br", "8f", 0.1393, 0.4439, 0.963], ["Br", "8f", 0.1572, 0.2394, 0.1452]]}}, "values": {"formation_energy_eV_per_atom": -1.126, "energy_above_hull_meV_per_atom": 50, "cohesive_energy_eV_per_atom": 3.0, "band_gap_eV": 3.11, "gap_is_direct": true, "least_direct_gap_eV": 3.11, "density_g_per_cm3": 3.3, "volume_Å3_per_atom": 37.75, "magnetic_order": "none", "dimensions_of_bonding": 3, "is_polar": false, "nearest_neighbours_Å": {"Ge–Br": 2.48, "K–Br": 3.36, "Rb–Br": 3.41}, "neighbours": {"Rb": "8 Br (6 at 3.41 to 3.49 and 2 at 4.05 Å)", "K": "8 Br at 3.36 to 3.53 Å", "Ge": "3 Br (1 at 2.48, 1 at 2.49 and 1 at 2.53 Å) [GeBr₃ trigonal pyramid]", "Br1": "1 Ge at 2.49 Å, 2 Rb at 3.41 and 3.46 Å and 1 K at 3.41 Å", "Br2": "1 Ge at 2.48 Å, 1 K at 3.53 Å and 1 Rb at 4.05 Å", "Br3": "1 Ge at 2.53 Å, 2 K at 3.36 and 3.47 Å and 1 Rb at 3.49 Å"}, "shortest_distances_of_other_pairs_Å": {"Ge–Ge": 3.62}, "lowest_mixture_of_other_formulas": [{"formula": "KGeBr3", "space_group": "Pna2_1", "share_of_atoms": 0.5, "formation_energy_eV_per_atom": -1.162, "structure_is_by_analogy": true}, {"formula": "RbGeBr3", "space_group": "P2_12_12_1", "share_of_atoms": 0.5, "formation_energy_eV_per_atom": -1.19, "structure_is_by_analogy": true}], "energy_above_that_mixture_meV_per_atom": 50}, "notes_on_the_results": {"notes": ["DFT reaches this structure both by itself and after a learned potential has taken the relaxation's first steps. No distortion of lower symmetry was looked for, except any that an order of spins or orbitals brings, so the crystal may be unstable against one.", "The RbGeBr₃ in the mixture lies 4 meV per atom below a measured form, which is in space group Pna2_1 (COD 1541040).", "No moments survive from a start with parallel spins.", "The band gap is direct, at the zone-boundary point k = (0, 1, 0). Here k is in the reciprocal axes of the conventional cell."], "on_the_method": {"known_error": "On compounds with a large volume per atom in our tests, it missed measured formation enthalpies by 0.06 eV per atom and volumes by 1.7% on average. Its competing phases and elements may have used any of our builds. Put on one zero, their energies agreed within 0.13 meV per atom in nine of ten, but about one magnetic run in fifty ended in another state."}}, "run_times": {"relaxation_and_ground_state": ["The learned potential PET-MAD, first guess at the structure, which DFT may not use (20 atoms): 17 s on 4 vCPUs (AMD EPYC).", "r²SCAN+rVV10 single point, 2 runs (20 atoms, spin-polarised): 13 s (18 k-points) and 19 s (16 k-points) on 16 vCPUs (Intel Xeon).", "r²SCAN+rVV10 relaxation, 4 runs (20 atoms): from 11 s (8 k-points, 2 steps) to 28 s (16 k-points, 9 steps) on 16 vCPUs (Intel Xeon), summing to 78 s.", "r²SCAN+rVV10 single point with band energies, 2 runs (20 atoms, 16 k-points): 9 s (bands at 26 k-points) and 32 s (bands at 56 k-points) on 16 vCPUs.", "Together these used 41 vCPU-minutes."]}}